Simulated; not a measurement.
{"material": "amorphous Ta₅₆Hf₂₃Al₁₅Ti₆ oxide", "family": "optical oxide films and glasses", "design": {"base": "Ta", "second": "Al", "second_percent": 15, "third": "Hf", "third_percent": 23, "fourth": "Ti", "fourth_percent": 6}, "nominal_atomic_percent": {"Al": 4.68, "Hf": 7.18, "O": 68.8, "Ta": 17.47, "Ti": 1.87}, "method": "One cell of this glass, which learned potentials quenched from the melt and DFT then relaxed. One cell's values scatter about the glass's. Springs kept the hot anions from pairing. So fast a quench leaves more disorder than a real glass has, and the composition may really crystallise or unmix. VASP then calculated the cells in r²SCAN+rVV10 at one k-point, without spin. A cell counts as relaxed if no force is over 0.15 eV/Å. A learned potential proposes how the ions follow a strain or a field, and directions in which it slides are pinned. That can leave one cell's modulus a fifth too high. The moduli are Voigt's averages, an upper bound. Neighbours are counted within 1.32 times the cation's usual distance to its three nearest anions, and their means are over the cations. The mean bond length averages each kind of bond's median. The formation energy is from the elements' crystals and molecules, whose runs had their own cutoff and k-meshes, with no correction. The electrons' responses are plain r²SCAN's. The spectrum is of independent electrons on a finer mesh, with the empty bands raised by HSE06's shift. Tauc's line is fitted where α is 30,000 to 200,000 per cm, and no gap is given where it ends well below the cells' lowest transitions. The index is at 633 nm, from ε∞ in a finite field, with that spectrum's dispersion.", "check_against_measurements": {"summary": "Against measurements on dense films and bulk glasses of oxides and oxynitrides, this method's mean error, and its root-mean-square error in a change, were: density 1% low and 5% (45 cases); Young's modulus 18% low and 21% (29 cases); index 1% high and 3% (34 cases); dielectric constant κ 3% low and 37% (76 cases); Tauc gap 13% low and 23% (31 cases, and 1 with no value). Over amorphous materials of all sorts, they were 1% high and 2% for 50 bond lengths, and 1% high and 13% for 53 coordination numbers. No formation energy or thermal conductivity was compared.", "properties": {"density": {"bar": "met", "least_change_taken_as_resolved": "12%"}, "Young's modulus": {"bar": "missed, with an error in a change of 21% (23% among films), against a bar of 11% and 64% for predicting no change", "least_change_taken_as_resolved": "26%"}, "refractive index": {"bar": "missed, with an error in a change of 4.1% among films, against a bar of 3.5% and 19% for predicting no change", "least_change_taken_as_resolved": "7%"}, "dielectric constant κ": {"bar": "missed, with an error in a change of 37% (45% among films), against a bar of 15% and 90% for predicting no change", "least_change_taken_as_resolved": "57%"}, "Tauc gap": {"bar": "missed, with an error in a change of 23%, against a bar of 9% and 39% for predicting no change", "least_change_taken_as_resolved": "26%"}, "mean bond length": {"bar": "missed, with an error in a change of 2.7% among films, against a bar of 2% and 22% for predicting no change", "least_change_taken_as_resolved": "4%"}, "mean coordination number": {"bar": "missed, with an error in a change of 13% (15% among films), against a bar of 10% and 69% for predicting no change", "least_change_taken_as_resolved": "17%"}}}, "atoms_in_the_cell": {"Al": 5, "Hf": 7, "O": 68, "Ta": 17, "Ti": 2}, "density_g_per_cm3": 7.617, "youngs_modulus_gpa": 108.588, "mean_coordination": 5.677, "mean_bond_length_angstrom": 1.981, "formation_energy_ev_per_atom": -3.214, "static_dielectric_constant": 17.79, "refractive_index": 2.1, "tauc_gap_ev": 4.563, "bulk_modulus_gpa": 99.373, "shear_modulus_gpa": 41.198, "electronic_dielectric_constant": 4.25, "hse06_gap_between_levels_at_gamma_ev": 4.472, "failures": [], "structure_from_the_learned_potential": {"cubic_cell_side_angstrom": 10.812, "positions_angstrom": {"Al": [[5.339, 3.686, 9.3], [9.503, 9.071, 3.384], [2.717, 6.313, 2.865], [6.076, 0.562, 4.508], [9.865, 3.132, 2.699]], "Hf": [[2.228, 3.697, 8.398], [0.233, 7.113, 5.06], [2.815, 9.45, 1.511], [8.281, 3.412, 7.94], [1.258, 1.074, 3.364], [9.305, 6.063, 1.829], [9.959, 6.527, 8.878]], "O": [[4.739, 6.824, 1.114], [0.236, 2.945, 4.032], [9.854, 8.707, 5.19], [8.502, 5.212, 8.481], [1.397, 1.659, 8.64], [8.165, 1.168, 0.546], [10.433, 4.278, 1.416], [2.716, 3.466, 4.723], [7.392, 6.394, 1.535], [1.868, 8.298, 5.71], [2.946, 0.449, 0.513], [1.256, 10.135, 7.972], [4.918, 4.898, 8.071], [9.892, 0.008, 3.99], [10.616, 10.667, 10.363], [5.573, 1.401, 0.188], [5.7, 7.445, 9.437], [1.784, 6.127, 1.399], [1.454, 0.991, 5.387], [6.068, 7.828, 3.126], [2.502, 5.156, 6.83], [0.795, 3.293, 6.907], [8.877, 9.523, 1.765], [7.464, 0.8, 5.513], [4.816, 4.76, 5.371], [6.694, 2.627, 8.884], [0.167, 7.202, 7.155], [4.771, 9.628, 1.768], [5.315, 9.788, 4.795], [7.934, 3.622, 6.008], [9.081, 4.714, 3.345], [4.046, 5.16, 2.735], [10.145, 6.314, 0.063], [9.986, 0.388, 6.871], [2.846, 10.48, 3.581], [2.839, 8.06, 3.099], [3.431, 10.219, 6.467], [6.504, 0.434, 2.763], [6.867, 9.677, 0.202], [0.495, 4.804, 9.139], [7.596, 6.481, 4.933], [9.756, 2.471, 8.859], [8.28, 2.364, 2.989], [6.015, 7.184, 6.908], [2.781, 2.2, 2.546], [1.917, 3.262, 0.303], [5.034, 3.0, 1.913], [6.342, 4.403, 3.422], [3.838, 2.842, 9.67], [7.279, 3.9, 0.948], [7.748, 9.269, 3.963], [0.816, 10.159, 2.052], [4.423, 7.463, 5.189], [1.656, 5.853, 4.217], [10.638, 1.675, 1.918], [6.025, 10.104, 8.562], [2.772, 5.4, 9.813], [8.467, 0.258, 8.917], [3.066, 8.311, 10.69], [8.495, 7.963, 8.834], [5.086, 1.958, 4.551], [3.365, 7.436, 8.034], [7.535, 9.064, 6.426], [10.335, 5.332, 5.539], [5.301, 4.897, 10.598], [0.797, 7.813, 9.405], [3.364, 2.356, 7.182], [10.147, 7.411, 3.078]], "Ta": [[7.003, 2.207, 1.661], [6.467, 8.006, 5.008], [1.018, 4.149, 5.31], [8.885, 10.434, 5.598], [6.802, 8.375, 8.228], [4.06, 6.797, 10.168], [10.428, 0.755, 8.719], [6.875, 0.402, 9.891], [2.324, 0.86, 6.981], [4.259, 5.937, 6.681], [6.569, 9.413, 2.1], [1.637, 8.269, 7.88], [5.848, 5.27, 1.594], [3.562, 2.144, 0.71], [1.028, 4.922, 0.205], [4.347, 3.511, 3.881], [3.398, 9.142, 4.814]], "Ti": [[7.75, 4.698, 4.59], [10.055, 0.064, 1.226]]}}, "structure_relaxed_by_dft": {"cubic_cell_side_angstrom": 10.716, "positions_angstrom": {"Al": [[5.317, 3.972, 9.37], [9.342, 8.84, 3.289], [2.696, 6.228, 2.825], [6.016, 0.307, 4.149], [9.826, 3.082, 2.682]], "Hf": [[2.154, 3.598, 8.468], [0.098, 6.926, 4.97], [3.022, 9.314, 1.434], [8.354, 3.256, 8.044], [1.291, 0.993, 3.315], [8.897, 5.85, 1.701], [9.756, 6.521, 8.788]], "O": [[4.198, 6.635, 1.323], [0.317, 2.851, 3.985], [9.615, 8.53, 5.09], [8.367, 5.124, 8.516], [1.613, 1.533, 8.673], [8.018, 1.617, 0.376], [10.134, 4.116, 1.263], [2.783, 3.348, 4.718], [7.28, 7.15, 1.254], [1.702, 8.258, 5.601], [3.146, 0.399, 0.433], [1.203, 10.105, 7.799], [4.806, 5.309, 8.342], [9.888, 10.558, 3.863], [10.29, 10.559, 10.058], [5.48, 1.594, 0.187], [5.59, 7.683, 9.451], [1.608, 5.874, 1.521], [1.575, 0.859, 5.303], [5.957, 6.78, 3.323], [2.424, 5.035, 6.817], [0.894, 2.998, 6.847], [8.938, 9.444, 1.642], [7.416, 0.664, 5.114], [4.897, 4.562, 5.76], [6.551, 2.841, 8.873], [0.047, 7.142, 7.064], [5.029, 9.134, 1.667], [5.263, 9.452, 4.554], [8.093, 3.38, 6.11], [9.107, 4.677, 3.385], [3.97, 5.014, 3.058], [9.949, 6.256, 0.079], [9.893, 0.485, 6.74], [2.977, 10.394, 3.45], [2.739, 7.986, 3.072], [3.516, 10.041, 6.435], [6.51, 0.434, 2.445], [7.068, 9.911, 10.639], [0.489, 4.948, 8.96], [7.687, 6.348, 5.22], [10.068, 2.676, 8.969], [8.254, 2.354, 3.015], [5.849, 7.262, 6.869], [2.621, 2.15, 2.37], [1.775, 3.174, 0.084], [5.036, 3.12, 2.013], [6.388, 4.285, 3.77], [3.861, 3.039, 9.627], [7.306, 4.411, 1.418], [7.517, 8.839, 3.576], [1.012, 10.046, 1.842], [4.23, 7.271, 5.167], [1.626, 5.765, 4.243], [10.541, 1.591, 1.878], [6.005, 10.317, 8.363], [2.673, 5.374, 9.825], [8.31, 1.033, 8.523], [3.0, 8.229, 10.518], [8.356, 8.037, 8.695], [5.004, 1.679, 4.447], [3.211, 7.378, 7.966], [7.429, 9.021, 6.265], [10.232, 5.123, 5.61], [5.359, 5.106, 0.001], [0.62, 7.882, 9.324], [3.467, 2.35, 7.182], [9.912, 7.177, 2.991]], "Ta": [[6.927, 2.247, 1.756], [6.354, 7.722, 4.933], [1.085, 4.026, 5.321], [8.842, 10.311, 5.511], [6.666, 8.507, 8.136], [4.031, 6.676, 10.073], [10.455, 0.906, 8.549], [6.774, 0.834, 9.63], [2.46, 0.841, 6.917], [4.101, 5.969, 6.715], [6.863, 9.018, 1.583], [1.494, 8.228, 7.784], [5.63, 5.392, 1.984], [3.521, 2.172, 0.692], [0.858, 4.871, 0.179], [4.549, 3.45, 4.192], [3.287, 9.022, 4.743]], "Ti": [[7.946, 4.597, 4.792], [10.186, 10.699, 1.133]]}}, "run_times": ["melt and quench on the learned potential PET-MAD-S 1.6 (with VASP's single points, to correct its pressure), 6 runs (99 to 100 atoms): 6,434 to 9,518 s each on 4 vCPUs (AMD EPYC).", "r²SCAN+rVV10 relaxation in VASP, 6 runs (99 to 100 atoms): 427 to 2,940 s each on 16 vCPUs (AMD EPYC, Intel Xeon).", "r²SCAN response to a field in VASP, 4 runs (99 to 100 atoms): 1,026 to 2,840 s each on 16 vCPUs (AMD EPYC).", "r²SCAN+rVV10 force constants in VASP, 4 runs (99 to 100 atoms): 469 to 1,152 s each on 16 vCPUs (AMD EPYC, Intel Xeon).", "r²SCAN+rVV10 elastic constants in VASP, 6 runs (99 to 100 atoms): 735 to 1,400 s each on 16 vCPUs (AMD EPYC, Intel Xeon).", "HSE06 levels in VASP, 4 runs (99 to 100 atoms): 281 to 456 s each on 16 vCPUs (AMD EPYC, Intel Xeon).", "r²SCAN optical spectrum in VASP, 4 runs (99 to 100 atoms): 683 to 1,558 s each on 16 vCPUs (AMD EPYC, Intel Xeon)."]}